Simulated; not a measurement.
{"formula": "Cs2KGdI6", "space_group": "Fm-3m", "property": "electric field gradients and quadrupole couplings", "method": {"name": "r²SCAN+rVV10", "program": "dft", "known_error": "In our tests on 74 crystals, none a known magnet or with a U, 83 quadrupole couplings lay typically 10% from the measured ones, but small ones can be far off, and in four salts with nearly degenerate d orbitals Fe's Mössbauer splittings were mostly 1.6 to 3 times too large."}, "notes": ["The gradients are for atoms at rest. Vzz is the tensor's principal value of largest size. A coupling is the size of eQVzz/h, for the isotope's tabulated quadrupole moment Q (Stone, IAEA, INDC(NDS)-0833, 2021).", "Spin–orbit coupling is left out, which can move the gradients at and beside Gd and I. In our tests it moved some heavy elements' by next to nothing, and Bi's in Bi₂Se₃ by over half.", "The gradients are those of the magnetic state, whose order, uneven filling of the orbitals or slight distortion can give a site a gradient or an asymmetry that the structure's symmetry forbids. Where it makes a site's atoms differ, the largest is given. An NQR line leaves out the hyperfine field of that order, which would split it.", "The remaining notes are on the crystal's structure and ground state.", "The gap of a halide in r²SCAN+rVV10 is typically 25 to 35% too narrow, by our tests.", "With spin–orbit coupling a gap in r²SCAN+rVV10 is usually too narrow, so it needn't be nearer the real one than the gap without.", "r²SCAN+rVV10 can choose the wrong magnetic order, or give one to a crystal that really has none."], "caution": "The crystal's structure or ground state is in some doubt; see the notes after the results.", "values": {"sites": {"Cs": {"Vzz_1e21_V_per_m2": 0.0}, "K": {"Vzz_1e21_V_per_m2": 0.0}, "Gd": {"Vzz_1e21_V_per_m2": 0.0}, "I": {"Vzz_1e21_V_per_m2": 8.88, "asymmetry": 0.0, "Vzz_axis": "along ⟨100⟩ (along its bonds to Gd and K)", "isotope": "127I", "quadrupole_coupling_size_MHz": 148, "highest_NQR_line_MHz": 44.3}}}, "structure": {"cell": {"a": 12.562}, "sites": [["Cs", "8c", 0.25, 0.25, 0.25], ["K", "4a", 0, 0, 0], ["Gd", "4b", 0.5, 0.5, 0.5], ["I", "24e", 0.2599, 0, 0]], "relaxed_in": "r²SCAN+rVV10", "starting_structure": "a guess, made by putting other elements into another crystal's structure, and relaxing or resizing it with learned potentials"}, "ground_state": {"method": "r²SCAN+rVV10", "program": "dft", "energy_above_hull_meV_per_atom": 49, "magnetic_order": "ferromagnetic", "kind_of_order_is_decided_in_this_method": false}, "notes_on_the_results": {"notes": ["Among the atoms of I, Vzz lies along 3 different directions.", "By Löwdin's projections, I's p orbital along the axis of Vzz holds 1.76 electrons, and the two across it 1.85 each on average. These counts move charge from anions to cations, so they compare only between sites with like neighbours, and to about 0.03 electron. In our tests an imbalance of under 0.2 electron followed the gradient poorly.", "The remaining notes are on the crystal's structure and ground state.", "The magnetic order is undecided, since the lowest states are too close to rank with confidence. The spins lie 8.9 Å or more apart and hardly couple, so they would be paramagnetic at all but the lowest temperatures."]}, "run_times": {"this_property": ["r²SCAN+rVV10 single point with electric field gradients (10 atoms, 128 k-points, spin-polarised): 1.9 min on 4 vCPUs (Intel Xeon).", "r²SCAN+rVV10 single point (10 atoms, 128 k-points, spin-polarised): 1.7 min on 4 vCPUs (Intel Xeon).", "Together these used 15 vCPU-minutes."]}}